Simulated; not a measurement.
{"reaction": "NbF4(NMe2) → NbF4 + NMe2", "what": "Loss of NMe2 from (dimethylamido)tetrafluoroniobium as a radical, in the gas", "ligands": {"NMe2": "dimethylamido"}, "about": "Each species is calculated as one uncharged molecule in vacuum, in its lowest form found, whatever its form in a real solid, liquid or vapour. Molecules are chosen to fill series, and some have never been made.", "series": ["Loss of X from NbF4X as a radical, in the gas", "Loss of NMe2 from Nb(NMe2)Z4 as a radical, in the gas"], "method": {"program": "The DFT code, in Gaussian basis sets, with all electrons and scalar relativity (X2C).", "structures": "Shapes, conformers and spins were searched with the learned potential OrbMol-v2. The lowest few of each spin were then relaxed in PBE0-D3(BJ), which also gave the harmonic vibrations. That used x2c-TZVPPall on C and H, and the energies' basis on other atoms.", "energies": "Single points on those structures, each with a search for lower electronic states, in x2c-TZVPPall (quadruple zeta from K on) with added diffuse functions, and with no counterpoise correction. Open shells are unrestricted, and so is a singlet where that lowers it. Each species has the spin that is lowest in ωB97M-V, which is the main method. ωB97M(2) is a double hybrid. Its second-order term can fail badly for a partly filled d shell, above all in the first row.", "CCSD(T)": "On restricted Hartree–Fock orbitals, in x2c-TZVPPall, plus MP2's change on going to x2c-QZVPPall with added diffuse functions. Hf to Hg instead have cc-pwCVTZ-PP and cc-pwCVQZ-PP, with core potentials. The valence is correlated, with any shells just under it, and the rest is frozen. It isn't extrapolated to a complete basis.", "thermal_terms": "An ideal gas at 1 bar, of rigid rotors with PBE0-D3(BJ)'s unscaled harmonic vibrations. The entropy of modes under about 100 cm⁻¹ is damped by Grimme's formula. Only one conformer counts, so entropies and free energies of floppy molecules are rough. All the methods share these terms, and the spin–orbit shift.", "charges_and_bond_orders": "Intrinsic charges and spin populations come from the DFT code's own form of intrinsic atomic orbitals, and bond orders are Wiberg–Mayer indices in similar orbitals.", "spin_orbit_coupling": "Its shift is that of self-consistent two-component PBE0, in a triple-zeta basis with spin–orbit core potentials on heavy atoms. A light degenerate radical has its first-order lowering instead, and a free F, Cl or Br atom has its hydride's shift plus that lowering (an atom's from the DFT code's built-in PBE atom)."}, "check_against_measurements": "This reaction counts as unchecked, as the check had too few cases like it. On 30 measured transition metals' bond enthalpies (nearly all to F, Cl or methyl, and none of them to Zr or Hf), ωB97M-V is off by a mean of 18 kJ/mol (4.8%), and passes the marks that were set beforehand.", "check_of_the_search": "Of 139 random reactions that were searched again, with 2.5 times the effort and other random starts, 0 of 263 species and 2 of 32 saddles came out over 4 kJ/mol lower. The largest fall in a barrier was 41 kJ/mol (13%). The reaction enthalpies moved by a mean of 0.1 kJ/mol (0.04%). That leaves out 1 whose repeat hadn't ended.", "products_less_reactants": {"enthalpy_at_298_K_kJ_per_mol": {"ωB97M-V": 290.5, "PBE0-D3(BJ)": 288.7, "r²SCAN-D4": 297.9, "ωB97M(2)": 307.3, "CCSD(T)": 308.9}, "agreement": "The 5 values agree on its sign. They span 20 kJ/mol, or 7% of ωB97M-V's.", "its_parts_kJ_per_mol": {"ωB97M-V electronic energy": 303.2, "spin–orbit shift": -0.2, "PBE0-D3(BJ) zero-point energy": -14.3, "heating to 298 K": 1.9}, "PBE0-D3(BJ)_entropy_at_298_K_J_per_mol_K": 182, "ωB97M-V_Gibbs_energy_at_1_bar_kJ_per_mol": {"298 K": 236, "500 K": 198, "700 K": 161}, "D3(BJ)_dispersion's_part_of_PBE0's_value_kJ_per_mol": 13.1}, "the_broken_bond_in_PBE0-D3(BJ)": {"ligand": "NMe2", "distances_Å": {"Nb–N": 1.91}, "bond_order": 1.16, "relaxed_force_constant_N_per_m": 392, "ligand's_intrinsic_charge_e": -0.09, "ligand's_Bader_charge_e": -0.31, "electronic_energy_to_part_the_unrelaxed_fragments_kJ_per_mol": 390, "their_relaxation_afterwards_kJ_per_mol": {"the rest": -85, "the ligand": -4}}, "ceilings_on_the_rate": {"method": "A rough ceiling, as no path was searched: the equilibrium constant, times the rate at which the two products would rejoin if every collision of hard spheres 5 Å across did so, and at most kT/h. A barrier to rejoining, a change of spin or the need to line up makes the real rate lower, perhaps by powers of ten. It's the forward rate alone, in the high-pressure limit, so a small molecule at a reactor's pressure can be far slower, and a surface far faster. The rates aren't checked against measurements, and an error of 10 kJ/mol changes one 8-fold at 300 °C. The methods share their entropies, whose error can be tenfold too, and isn't in the spread.", "200 °C": {"log10_of_the_rate_per_s": {"ωB97M-V": -12.6, "PBE0-D3(BJ)": -12.5, "r²SCAN-D4": -13.5, "ωB97M(2)": -14.5, "CCSD(T)": -14.7}, "spread_across_methods_in_powers_of_ten": 2.2, "in_ωB97M-V": {"set_by": "the products' parting", "ΔH_kJ_per_mol": 289, "log10_of_the_prefactor_of_exp(−ΔH/RT)_per_s": 19.2}}, "300 °C": {"log10_of_the_rate_per_s": {"ωB97M-V": -7.1, "PBE0-D3(BJ)": -6.9, "r²SCAN-D4": -7.7, "ωB97M(2)": -8.6, "CCSD(T)": -8.7}, "spread_across_methods_in_powers_of_ten": 1.8, "in_ωB97M-V": {"set_by": "the products' parting", "ΔH_kJ_per_mol": 288, "log10_of_the_prefactor_of_exp(−ΔH/RT)_per_s": 19.2}}, "400 °C": {"log10_of_the_rate_per_s": {"ωB97M-V": -3.2, "PBE0-D3(BJ)": -3.0, "r²SCAN-D4": -3.7, "ωB97M(2)": -4.5, "CCSD(T)": -4.6}, "spread_across_methods_in_powers_of_ten": 1.6, "in_ωB97M-V": {"set_by": "the products' parting", "ΔH_kJ_per_mol": 286, "log10_of_the_prefactor_of_exp(−ΔH/RT)_per_s": 19.1}}}, "species": [{"species": "NbF4(NMe2)", "name": "(dimethylamido)tetrafluoroniobium", "formula": "C2H6F4NNb", "spin": "singlet", "starts_relaxed": {"by the learned potential": 24, "by DFT, until clearly higher": 2}, "in_PBE0-D3(BJ)": {"bonds_to_the_centre": [{"ligand": "F", "count": 2, "distances_Å": {"Nb–F": 1.862}, "bond_order": 0.8, "relaxed_force_constant_N_per_m": 385, "ligand's_intrinsic_charge_e": -0.47}, {"ligand": "F", "count": 2, "distances_Å": {"Nb–F": 1.882}, "bond_order": 0.76, "relaxed_force_constant_N_per_m": 367, "ligand's_intrinsic_charge_e": -0.5}, {"ligand": "NMe2", "count": 1, "distances_Å": {"Nb–N": 1.91}, "bond_order": 1.16, "relaxed_force_constant_N_per_m": 392, "ligand's_intrinsic_charge_e": -0.09}], "angles_degrees": {"F–Nb–F": [86, 89, 136, 165], "F–Nb–N": [97, 112]}, "centre's_charge_e": {"intrinsic": 2.03, "Bader": 2.96}, "dipole_moment_D": 4.6, "highest_filled_level_eV": -8.07, "orbital_gap_eV": 5.53, "zero_point_energy_kJ_per_mol": 238.7, "entropy_at_298_K_J_per_mol_K": 434, "strongest_harmonic_infrared_bands_[cm⁻¹,km/mol]": [[667, 313], [689, 145], [698, 248], [995, 116], [3023, 72]], "atoms_Å": "Nb 0.000 0.000 0.000; F 1.764 0.486 0.347; F -0.468 0.658 1.700; F -1.105 -1.445 0.399; F 0.695 -0.987 -1.444; C -2.234 1.804 -0.688; N -0.910 1.326 -1.031; C -0.324 1.927 -2.211; H -2.935 1.603 -1.505; H -2.210 2.882 -0.501; H -2.602 1.312 0.213; H -0.227 3.009 -2.079; H -0.953 1.733 -3.086; H 0.665 1.512 -2.407"}}, {"species": "NbF4", "name": "niobium tetrafluoride", "formula": "F4Nb", "spin": "doublet", "⟨S²⟩_in_ωB97M-V": 0.751, "starts_relaxed": {"by the learned potential": 16, "by DFT, until clearly higher": 6}, "in_PBE0-D3(BJ)": {"bonds_to_the_centre": [{"ligand": "F", "count": 4, "distances_Å": {"Nb–F": 1.856}, "bond_order": 0.85, "relaxed_force_constant_N_per_m": 442, "ligand's_intrinsic_charge_e": -0.47}], "angles_degrees": {"F–Nb–F": [100, 130]}, "centre's_charge_e": {"intrinsic": 1.89, "Bader": 2.62}, "centre's_intrinsic_spin_population": 0.93, "dipole_moment_D": 0.0, "highest_filled_level_eV": -6.53, "orbital_gap_eV": 3.97, "zero_point_energy_kJ_per_mol": 21.6, "entropy_at_298_K_J_per_mol_K": 336, "strongest_harmonic_infrared_bands_[cm⁻¹,km/mol]": [[164, 59], [657, 118], [711, 485]], "atoms_Å": "Nb 0.000 0.000 0.000; F 0.040 1.350 -1.274; F -0.853 -0.076 1.647; F 1.773 0.017 0.551; F -0.960 -1.292 -0.924"}}, {"species": "NMe2", "name": "dimethylaminyl radical", "formula": "C2H6N", "smiles": "C[N]C", "spin": "doublet", "⟨S²⟩_in_ωB97M-V": 0.754}], "run_times": ["search over shapes, conformers and spins, with the learned potential OrbMol-v2, 3 runs (5 to 14 atoms): 11 to 65 s each on 4 vCPUs (AMD EPYC).", "PBE0-D3(BJ) relaxations and vibrations, in the DFT code (14 atoms): 259 s on 8 vCPUs (AMD EPYC).", "single points in four functionals, with PBE0's charges and bond orders, in the DFT code (14 atoms): 115 s on 8 vCPUs (AMD EPYC).", "PBE0-D3(BJ) relaxations and vibrations, in the DFT code, 2 runs (5 to 9 atoms): 16 to 573 s each on 4 vCPUs (AMD EPYC).", "single points in four functionals, with PBE0's charges and bond orders, in the DFT code, 2 runs (5 to 9 atoms): 31 to 49 s each on 4 vCPUs (AMD EPYC).", "PBE0 single points without and with spin–orbit coupling, in the DFT code, 3 runs (5 to 14 atoms): 21 to 23 s each on 4 vCPUs (AMD EPYC).", "CCSD(T) in a triple-zeta basis, and MP2 in a quadruple-zeta one, in the DFT code (14 atoms): 313 s on 16 vCPUs (AMD EPYC).", "CCSD(T) in a triple-zeta basis, and MP2 in a quadruple-zeta one, in the DFT code, 2 runs (5 to 9 atoms): 28 to 115 s each on 8 vCPUs (AMD EPYC).", "PBE0-D3(BJ) single points of the two unrelaxed fragments, in the DFT code (5 atoms): 13 s on 4 vCPUs (AMD EPYC)."]}